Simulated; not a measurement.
{"formula": "V2S3", "space_group": "P-1", "property": "surface energy and work function", "of": {"face": "(3 0 1)", "termination": "V2S3, with V2S3 at 1.70 Å beneath it as cut"}, "method": {"name": "r²SCAN on a slab", "program": "dft", "known_error": "In our r²SCAN tests on four faces of Fe and Ni, work functions were 0.25 to 1.0 eV too low, and Fe's mean surface energy matched measurement; other magnets' are untested."}, "notes": ["The slab was started in the crystal's magnetic order, and no other was tried at the face.", "The surface stress is rough: in our test on one face of a metal, it went from 0.8 to 1.9 N/m with the mesh and the thickness.", "The moments are sizes, for each element's outermost atoms, however deep those lie. Each is within a sphere whose radius is about 0.4 of its atom's shortest bond, so a change in that bond at the face changes the value by that alone.", "The cut breaks 15.8 V–S (2.33 to 2.50 Å) bonds per nm², for the two new faces together.", "The slab is bare and stoichiometric. A learned potential (PET-OMat) chose its cut and starting positions, from which r²SCAN relaxed it. A reconstruction may have been missed, and no other thickness was tried.", "The remaining notes are on the crystal's structure and ground state.", "Without a U, r²SCAN can turn an insulating sulfide or selenide with moments into a metal, as r²SCAN did GaV₄S₈ in our tests, though most such metals had no gap in HSE06 either.", "r²SCAN can give a metal moments that are too large, or that the real one lacks, and can choose the wrong order.", "r²SCAN's large moments on V made several metals' volumes over 5% too large in our tests."], "caution": "Some of these results are doubtful; see the notes after them.", "values": {"surface_energy_J_per_m2": 0.75, "work_function_eV": 5.46, "tensile_surface_stress_averaged_over_directions_N_per_m": 0.2, "outer_atoms_move_out_from_slab_middle_A": {"V": {"least": -0.48, "greatest": -0.34}, "S": {"least": 0.17, "greatest": 1.0}}, "moment_within_spheres_of_topmost_atoms_μB": {"V": {"least": 0.13, "greatest": 1.11}}, "their_moment_within_spheres_in_the_crystal_μB": {"V": 1.58}}, "structure": {"cell": {"a": 5.798, "b": 5.912, "c": 6.598, "alpha": 64.79, "beta": 64.59, "gamma": 61.47}, "sites": [["V", "1a", 0, 0, 0], ["V", "1h", 0.5, 0.5, 0.5], ["V", "2i", 0.1763, 0.1893, 0.4833], ["S", "2i", 0.0875, 0.4107, 0.7523], ["S", "2i", 0.2372, 0.9107, 0.2653], ["S", "2i", 0.4064, 0.7589, 0.7469]], "relaxed_in": "r²SCAN", "starting_structure": "a calculated one from the Alexandria database", "slab": {"atoms": 80, "thickness_A": 13.6, "surface_cell": {"a": 5.91, "b": 17.17, "gamma": 89.2}}}, "ground_state": {"method": "r²SCAN", "program": "dft", "energy_above_hull_meV_per_atom": 19, "magnetic_order": "antiferromagnetic"}, "notes_on_the_results": {"notes": ["Relaxing moves S atoms by up to 1.8 Å, so the values are of a face that has rearranged, and may no longer end as it was cut.", "The slab has a gap of 0.17 eV, at whose middle the Fermi level is taken.", "The remaining notes are on the crystal's structure and ground state.", "The crystal's relaxation began in space group P1 with 10 atoms in the primitive cell, and ended within 0.03 Å of the higher symmetry of space group P-1."]}, "run_times": {"this_property": ["The learned potential PET-OMat, first guess at the structure, which DFT may not use (20 atoms): 15 s on 4 vCPUs (AMD EPYC).", "The learned potential PET-OMat, screening and relaxations of candidate slabs, 7 runs: from 7 s (at most 96 atoms) to 9.0 min (at most 96 atoms, 14 faces) on 16 vCPUs, summing to 19 min.", "r²SCAN relaxation in a fixed cell (80 atoms, 21 k-points, spin-polarised, cell with vacuum, 10 steps): 20 min on 16 vCPUs (Intel Xeon).", "r²SCAN relaxation in a fixed cell (140 atoms, 12 k-points, spin-polarised, cell with vacuum, 6 steps): 15 min on 32 vCPUs (Intel Xeon).", "r²SCAN single point, 3 runs (spin-polarised): from 3.1 min (20 atoms, 800 k-points) to 9.2 min (80 atoms, 40 k-points, cell with vacuum) on 16 vCPUs (Intel Xeon), summing to 17 min.", "r²SCAN single point (140 atoms, 20 k-points, spin-polarised, cell with vacuum): 13 min on 32 vCPUs (Intel Xeon).", "r²SCAN single point with band energies (80 atoms, 40 k-points, bands at 22 k-points, spin-polarised, cell with vacuum): 15 min on 16 vCPUs (Intel Xeon).", "r²SCAN relaxation in a fixed cell, unfinished (140 atoms, 12 k-points, spin-polarised, cell with vacuum): 9.4 h on 32 vCPUs (Intel Xeon).", "Together these used 335 vCPU-hours.", "These runs were for 3 cuts of its faces together."]}}